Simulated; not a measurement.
{"formula": "Bi6TeO12", "space_group": "R-3", "property": "point defect", "of": {"defect": "O vacancy", "site": ["O", "18f", 0.039, 0.2019, 0.3902]}, "method": {"name": "HSE06 supercell at one k-point, with the atoms held where r²SCAN+rVV10 left them after a search in PBEsol, and corrected for its size", "program": "VASP 6.6.1, with our DFT code for the band gap and the permittivities, and pydefect 0.10.1 for the correction", "known_error": "Seven anion vacancies' levels were 0.5 eV from measured ones on average."}, "notes": ["In such a compound of Bi, HSE06's gap may be too wide as well as too narrow, and the levels' depths err with it.", "The remaining notes are on the crystal's structure and ground state.", "Without spin–orbit coupling, a wide gap in r²SCAN+rVV10 of an oxide of Bi is typically within about 10% of the measured edge of absorption.", "With spin–orbit coupling a gap in r²SCAN+rVV10 is usually too narrow, so it needn't be nearer the real one than the gap without."], "caution": "Some of these results are doubtful; see the notes after them.", "values": {"host_band_gap_eV": 3.52, "stable_charges": [2, 0], "further_charges_may_be_stable": true, "transition_levels": [{"charges": "+2/0", "above_valence_band_eV": 2.07, "below_conduction_band_eV": 1.46}]}, "structure": {"cell": {"a": 10.41, "c": 9.317}, "sites": [["Bi", "18f", 0.0465, 0.2393, 0.6558], ["Te", "3a", 0, 0, 0], ["O", "18f", 0.0428, 0.172, 0.8845], ["O", "18f", 0.039, 0.2019, 0.3902]], "relaxed_in": "r²SCAN+rVV10", "starting_structure": "a calculated one from the Open Quantum Materials Database"}, "ground_state": {"method": "r²SCAN+rVV10", "program": "our DFT code", "energy_above_hull_meV_per_atom": 17, "magnetic_order": "none"}, "notes_on_the_results": {"notes": ["Charges from +2 to 0 were calculated, in a supercell of 76 atoms whose images lie 10.4 Å apart. There, at one mean-value k-point, away from Γ, VASP relaxed eight defect structures with PBEsol, and then, with r²SCAN+rVV10, the best at each charge that the defect held. A relaxation stops, often at its first step in the second functional, once it is predicted to gain under 4 meV more in the first or 8 meV in the second, and that gain is counted. One that runs out of steps may have up to 50 meV left. The size correction (after Kumagai and Oba) uses a static permittivity of 21 to 40 by axis. Of two sites it is on the one that is lowest at a charge of +2, by 0.40 eV in PBEsol. Its other charges were started only there, and on another site its levels may differ.", "VASP then ran HSE06 on three of the defect's structures and on the perfect cell, with the atoms held. Those are the states that were stable in r²SCAN or might become so, and the hybrid hasn't tested any other charge. The valence-band top is the perfect cell's highest level, moved by r²SCAN's step from its k-point to the true top, and the gap of 3.5 eV is HSE06's by our DFT code. These values leave out spin–orbit coupling, which narrows the ground state's gap by 0.23 eV.", "As the Fermi level rises through the gap, the defect's charge goes from +2 to 0. (+2/0) lies 2.07 eV above the valence-band top and 1.46 eV below the conduction-band bottom. It takes more than one electron at once (negative U), and there the charge +1 lies 0.40 eV higher. No negative state was found to be stable in the gap.", "Counting from the valence-band top, the study from r²SCAN+rVV10's energies, in the same gap, has (+2/0) at 2.06 eV.", "At a charge of +2, its 3 nearest Bi (at first 2.17 to 2.50 Å away) move by 0.1 to 0.4 Å outwards. At a charge of 0, its 3 nearest Bi (at first 2.17 to 2.50 Å away) move by up to 0.1 Å outwards and 0.3 Å inwards.", "No run was made at a negative charge, since the search stops where PBEsol shows no level of the defect's own for more electrons, so such a state isn't ruled out."]}, "run_times": {"this_property": ["Our DFT code, r²SCAN single point (19 atoms, 54 k-points): 9 s on 4 vCPUs (AMD EPYC).", "Our DFT code, r²SCAN single point (19 atoms, 144 k-points): 9 s on 16 vCPUs (AMD EPYC).", "Our DFT code, r²SCAN single point with band energies, 3 runs (19 atoms, 54 k-points): from 9 s (bands at 48 k-points) to 12 s (bands at 68 k-points) on 16 vCPUs (AMD EPYC), summing to 30 s.", "Our DFT code, r²SCAN single point with band energies (19 atoms, 80 k-points, bands at 4 k-points): 12 s on 4 vCPUs (AMD EPYC).", "Our DFT code, HSE06 single point with band energies (19 atoms, 54 k-points, bands at 3 k-points): 1.8 min on 16 vCPUs (AMD EPYC).", "Our DFT code, r²SCAN DFPT Γ-point phonons, permittivity and Born charges with their ground state (19 atoms, 54 k-points, further k-points of its own for the field's response): 49 s on 16 vCPUs (AMD EPYC).", "pydefect, finite-size charge corrections, 9 runs: 2 to 4 s each on 4 vCPUs (AMD EPYC), summing to 22 s.", "Its runs, timed or not, include those on the perfect crystal, and the semilocal search for the defect's structures."]}}